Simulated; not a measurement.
{"formula": "BaAgPS4", "space_group": "I-4", "property": "infrared spectrum", "method": {"name": "r²SCAN+rVV10, from the harmonic vibrations at Γ and the Born charges, with the response to a field in r²SCAN", "program": "dft", "known_error": "In our tests of r²SCAN on 200 measured infrared and Raman lines of 41 crystals, half of the frequencies were within 1.6% and nine in ten within 7%, soft ones worst, but no intensity was compared with a measurement."}, "notes": ["By symmetry, the optical modes are 3A, seen in Raman spectra alone; and 5B + 5E, seen in both Raman and infrared spectra.", "Only a few kinds of bond are examined in naming a mode's motion, so it may also stretch others.", "An imaginary frequency means that in r²SCAN+rVV10 the crystal would distort along that vibration.", "The lines are at their harmonic, transverse frequencies, and a negative one is imaginary. Stability away from Γ wasn't calculated. Intensities are areas, averaged over directions and for a mole of the formula as it's written. A relative one has the largest as 100, and is null where symmetry forbids the line. Brackets give the direction of the field that is absorbed. Only the main shares of the kinetic energy are given.", "The remaining notes are on the crystal's structure and ground state.", "r²SCAN+rVV10 puts Cu's and Ag's filled d levels too high, so such a compound's gap is typically 0.6 to 1.1 eV too narrow, and can close."], "values": {"infrared_active_lines": 10, "strongest_line_cm-1": null, "as_calculated_for_the_unstable_structure": {"strongest_line_cm-1": 535, "its_intensity_km_per_mol": 1148, "total_intensity_km_per_mol": 2171, "highest_polar_longitudinal_frequency_cm-1": 564, "lines": [{"frequency_cm-1": -44, "symmetry": "E (⊥ c)", "relative_intensity": 5, "raman_active": true, "kinetic_energy": "S 87%", "motion": "turns PS₄ groups"}, {"frequency_cm-1": 42, "symmetry": "B (∥ c)", "relative_intensity": 7, "raman_active": true, "kinetic_energy": "S 47%, Ag 42%"}, {"frequency_cm-1": 53, "symmetry": "B (∥ c)", "relative_intensity": 2, "raman_active": true, "kinetic_energy": "Ba 62%, Ag 30%"}, {"frequency_cm-1": 86, "symmetry": "E (⊥ c)", "relative_intensity": 1, "raman_active": true, "kinetic_energy": "Ba 49%, Ag 45%"}, {"frequency_cm-1": 121, "symmetry": "A", "relative_intensity": null, "raman_active": true, "kinetic_energy": "S 100%", "motion": "bends PS₄ groups"}, {"frequency_cm-1": 162, "symmetry": "E (⊥ c)", "relative_intensity": 20, "raman_active": true, "kinetic_energy": "S 55%, Ag 17%, P 15%"}, {"frequency_cm-1": 223, "symmetry": "B (∥ c)", "relative_intensity": 0, "raman_active": true, "kinetic_energy": "S 77%, P 22%", "motion": "bends PS₄ groups"}, {"frequency_cm-1": 223, "symmetry": "A", "relative_intensity": null, "raman_active": true, "kinetic_energy": "S 100%", "motion": "turns PS₄ groups"}, {"frequency_cm-1": 299, "symmetry": "B (∥ c)", "relative_intensity": 2, "raman_active": true, "kinetic_energy": "S 98%", "motion": "bends PS₄ groups"}, {"frequency_cm-1": 314, "symmetry": "E (⊥ c)", "relative_intensity": 21, "raman_active": true, "kinetic_energy": "S 83%", "motion": "bends PS₄ groups"}, {"frequency_cm-1": 419, "symmetry": "A", "relative_intensity": null, "raman_active": true, "kinetic_energy": "S 100%", "motion": "stretches P–S symmetrically"}, {"frequency_cm-1": 496, "symmetry": "B (∥ c)", "relative_intensity": 31, "raman_active": true, "kinetic_energy": "P 61%, S 39%", "motion": "stretches P–S antisymmetrically"}, {"frequency_cm-1": 535, "symmetry": "E (⊥ c)", "relative_intensity": 100, "raman_active": true, "kinetic_energy": "P 62%, S 38%", "motion": "stretches P–S antisymmetrically"}]}}, "structure": {"cell": {"a": 7.211, "c": 7.56}, "sites": [["Ag", "2a", 0, 0, 0], ["Ba", "2b", 0, 0, 0.5], ["P", "2c", 0, 0.5, 0.25], ["S", "8g", 0.1394, 0.295, 0.1162]], "relaxed_in": "r²SCAN+rVV10", "starting_structure": "a calculated one from the Alexandria database"}, "ground_state": {"method": "r²SCAN+rVV10", "program": "dft", "energy_above_hull_meV_per_atom": 140, "magnetic_order": "none"}, "notes_on_the_results": {"notes": ["No line or strength counts as a value, since the structure is unstable.", "The Born charges, as means over directions and each element's atoms, are 1.02 for Ag, 2.67 for Ba, 2.83 for P and −1.63 for S. A line's dipole needn't follow from the mean Born charges, since their principal values run from 0.65 to 1.20 for Ag and from −2.47 to −0.87 for S."]}, "run_times": {"this_property": ["r²SCAN+rVV10 finite-difference Γ-point phonons with their ground state (7 atoms, 72 k-points): 46 s on 16 vCPUs (Intel Xeon).", "r²SCAN DFPT permittivity and Born charges with their ground state (7 atoms, 72 k-points, further k-points of its own for the field's response): 15 s on 16 vCPUs (Intel Xeon).", "Together these used 16 vCPU-minutes."]}}